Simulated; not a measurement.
{"series": "recombinative desorption, as the reaction changes (crystal: Si; face: (001)-2×1 with rebonded SB steps; cover of the other sites: none; site: the two atoms of the upper terrace's last dimer)", "what_changes": "the reaction", "about": "These values are gathered from the members' own records, and the series may have further members that aren't given here. A pair of members is compared in the methods that have both. The methods disagree on it if two put it in opposite orders, each by more than any stated margin, and it's otherwise too close to tell if one is within that margin. Signs are counted likewise. A percentage is null where the mean size is within the margin. Agreement between methods doesn't show that they're right.", "quantities": [{"quantity": "the barrier from the lowest earlier minimum on the surface to the saddle, in eV", "methods_and_checks": ["Plane-wave PAW DFT on slabs in the DFT code, with no zero-point terms. A learned potential proposed the structures, r²SCAN+rVV10 converged them, and any other method is a single point on those. This sort of step missed our check against measurements. Against 6 measured barriers to the desorption of H₂ from Si, Ge and diamond, and of HCl and HBr from Ge, with zero-point terms added and the lowest of our mechanisms for each, r²SCAN+rVV10 was off by 0.33 eV on average (15% of their mean size), and too high in 4. On the same structures the error was 0.34 eV (15%) in HSE06-D3(BJ), 0.43 eV (19%) in rev-vdW-DF2, 0.49 eV (21%) in RPBE. Of 8 differences over 0.3 eV between those cases, r²SCAN+rVV10 had the right sign in 8, and was off by 0.63 eV (39%) on average. Most of the references rest on desorption peaks with an assumed prefactor, and are uncertain by about 15%. The largest misses, on diamond, are each for one mechanism. RPBE has no dispersion term, so can put a state that dispersion binds, as it does a large adsorbed molecule, far too high. The methods' agreement is therefore also counted without it."], "members": [{"member": "Br* + H* → HBr(g), at the two atoms of the upper terrace's last dimer (Si–Br and Si–H)", "note": "The path rises with no saddle."}, {"member": "CH₃* + H* → CH₄(g), at the two atoms of the upper terrace's last dimer (Si–CH₃ and Si–H)", "note": "Its own record lists a doubt.", "r²SCAN+rVV10": 2.83, "HSE06-D3(BJ)": 2.83, "rev-vdW-DF2": 2.66, "RPBE": 2.69}, {"member": "Cl* + H* → HCl(g), at the two atoms of the upper terrace's last dimer (Si–Cl and Si–H)", "note": "The path rises with no saddle."}, {"member": "H* + H* → H₂(g), at the two atoms of the upper terrace's last dimer (Si–H and Si–H)", "note": "Its own record lists a doubt.", "r²SCAN+rVV10": 2.44, "HSE06-D3(BJ)": 2.4, "rev-vdW-DF2": 2.26, "RPBE": 2.27}], "agreement": {"margin": 0.03, "all methods but RPBE": {"on_each_member's_sign": {"agree": 2, "disagree": 0}, "on_each_pair's_order": {"agree": 1, "disagree": 0}}, "all methods": {"on_each_member's_sign": {"agree": 2, "disagree": 0}, "on_each_pair's_order": {"agree": 1, "disagree": 0}}, "HSE06-D3(BJ) against r²SCAN+rVV10": {"on_each_member's_sign": {"agree": 2, "disagree": 0}, "on_each_pair's_order": {"agree": 1, "disagree": 0}, "mean_difference": -0.02, "mean_absolute_difference_as_percent_of_the_mean_size": 0.8, "mean_absolute_difference_in_changes_between_members_as_percent_of_their_mean_size": 10.3}, "rev-vdW-DF2 against r²SCAN+rVV10": {"on_each_member's_sign": {"agree": 2, "disagree": 0}, "on_each_pair's_order": {"agree": 1, "disagree": 0}, "mean_difference": -0.175, "mean_absolute_difference_as_percent_of_the_mean_size": 6.6, "mean_absolute_difference_in_changes_between_members_as_percent_of_their_mean_size": 2.6}, "RPBE against r²SCAN+rVV10": {"on_each_member's_sign": {"agree": 2, "disagree": 0}, "on_each_pair's_order": {"agree": 1, "disagree": 0}, "mean_difference": -0.155, "mean_absolute_difference_as_percent_of_the_mean_size": 5.9, "mean_absolute_difference_in_changes_between_members_as_percent_of_their_mean_size": 7.7}}}, {"quantity": "the largest rise on the whole way from the reactants to the products, any desorption included, in eV", "methods_and_checks": ["Plane-wave PAW DFT on slabs in the DFT code, with no zero-point terms. A learned potential proposed the structures, r²SCAN+rVV10 converged them, and any other method is a single point on those. This sort of step missed our check against measurements. Against 6 measured barriers to the desorption of H₂ from Si, Ge and diamond, and of HCl and HBr from Ge, with zero-point terms added and the lowest of our mechanisms for each, r²SCAN+rVV10 was off by 0.33 eV on average (15% of their mean size), and too high in 4. On the same structures the error was 0.34 eV (15%) in HSE06-D3(BJ), 0.43 eV (19%) in rev-vdW-DF2, 0.49 eV (21%) in RPBE. Of 8 differences over 0.3 eV between those cases, r²SCAN+rVV10 had the right sign in 8, and was off by 0.63 eV (39%) on average. Most of the references rest on desorption peaks with an assumed prefactor, and are uncertain by about 15%. The largest misses, on diamond, are each for one mechanism. RPBE has no dispersion term, so can put a state that dispersion binds, as it does a large adsorbed molecule, far too high. The methods' agreement is therefore also counted without it."], "members": [{"member": "Br* + H* → HBr(g), at the two atoms of the upper terrace's last dimer (Si–Br and Si–H)", "note": "No saddle was found. Its own record lists a doubt.", "r²SCAN+rVV10": 2.87, "HSE06-D3(BJ)": 2.89, "rev-vdW-DF2": 2.62, "RPBE": 2.34}, {"member": "CH₃* + H* → CH₄(g), at the two atoms of the upper terrace's last dimer (Si–CH₃ and Si–H)", "note": "Its own record lists a doubt.", "r²SCAN+rVV10": 2.83, "HSE06-D3(BJ)": 2.83, "rev-vdW-DF2": 2.66, "RPBE": 2.69}, {"member": "Cl* + H* → HCl(g), at the two atoms of the upper terrace's last dimer (Si–Cl and Si–H)", "note": "No saddle was found. Its own record lists a doubt.", "r²SCAN+rVV10": 2.8, "HSE06-D3(BJ)": 2.78, "rev-vdW-DF2": 2.56, "RPBE": 2.34}, {"member": "H* + H* → H₂(g), at the two atoms of the upper terrace's last dimer (Si–H and Si–H)", "note": "Its own record lists a doubt.", "r²SCAN+rVV10": 2.44, "HSE06-D3(BJ)": 2.4, "rev-vdW-DF2": 2.26, "RPBE": 2.27}], "agreement": {"margin": 0.03, "all methods but RPBE": {"on_each_member's_sign": {"agree": 4, "disagree": 0}, "on_each_pair's_order": {"agree": 4, "disagree": 1, "too_close_to_tell": 1}}, "all methods": {"on_each_member's_sign": {"agree": 4, "disagree": 0}, "on_each_pair's_order": {"agree": 3, "disagree": 1, "too_close_to_tell": 2}}, "HSE06-D3(BJ) against r²SCAN+rVV10": {"on_each_member's_sign": {"agree": 4, "disagree": 0}, "on_each_pair's_order": {"agree": 5, "disagree": 0, "too_close_to_tell": 1}, "mean_difference": -0.01, "mean_absolute_difference_as_percent_of_the_mean_size": 0.7, "mean_absolute_difference_in_changes_between_members_as_percent_of_their_mean_size": 15.2}, "rev-vdW-DF2 against r²SCAN+rVV10": {"on_each_member's_sign": {"agree": 4, "disagree": 0}, "on_each_pair's_order": {"agree": 4, "disagree": 1, "too_close_to_tell": 1}, "mean_difference": -0.21, "mean_absolute_difference_as_percent_of_the_mean_size": 7.7, "mean_absolute_difference_in_changes_between_members_as_percent_of_their_mean_size": 22.7}, "RPBE against r²SCAN+rVV10": {"on_each_member's_sign": {"agree": 4, "disagree": 0}, "on_each_pair's_order": {"agree": 3, "disagree": 1, "too_close_to_tell": 2}, "mean_difference": -0.325, "mean_absolute_difference_as_percent_of_the_mean_size": 11.9, "mean_absolute_difference_in_changes_between_members_as_percent_of_their_mean_size": 110.6}}}, {"quantity": "the reaction energy, in eV", "methods_and_checks": ["Plane-wave PAW DFT on slabs in the DFT code, with no zero-point terms. A learned potential proposed the structures, r²SCAN+rVV10 converged them, and any other method is a single point on those. This sort of step missed our check against measurements. Against 6 measured barriers to the desorption of H₂ from Si, Ge and diamond, and of HCl and HBr from Ge, with zero-point terms added and the lowest of our mechanisms for each, r²SCAN+rVV10 was off by 0.33 eV on average (15% of their mean size), and too high in 4. On the same structures the error was 0.34 eV (15%) in HSE06-D3(BJ), 0.43 eV (19%) in rev-vdW-DF2, 0.49 eV (21%) in RPBE. Of 8 differences over 0.3 eV between those cases, r²SCAN+rVV10 had the right sign in 8, and was off by 0.63 eV (39%) on average. Most of the references rest on desorption peaks with an assumed prefactor, and are uncertain by about 15%. The largest misses, on diamond, are each for one mechanism. RPBE has no dispersion term, so can put a state that dispersion binds, as it does a large adsorbed molecule, far too high. The methods' agreement is therefore also counted without it."], "members": [{"member": "Br* + H* → HBr(g), at the two atoms of the upper terrace's last dimer (Si–Br and Si–H)", "note": "Its own record lists a doubt.", "r²SCAN+rVV10": 2.87, "HSE06-D3(BJ)": 2.89, "rev-vdW-DF2": 2.62, "RPBE": 2.34}, {"member": "CH₃* + H* → CH₄(g), at the two atoms of the upper terrace's last dimer (Si–CH₃ and Si–H)", "note": "Its own record lists a doubt.", "r²SCAN+rVV10": 1.76, "HSE06-D3(BJ)": 1.76, "rev-vdW-DF2": 1.54, "RPBE": 1.26}, {"member": "Cl* + H* → HCl(g), at the two atoms of the upper terrace's last dimer (Si–Cl and Si–H)", "note": "Its own record lists a doubt.", "r²SCAN+rVV10": 2.8, "HSE06-D3(BJ)": 2.78, "rev-vdW-DF2": 2.56, "RPBE": 2.28}, {"member": "H* + H* → H₂(g), at the two atoms of the upper terrace's last dimer (Si–H and Si–H)", "note": "Its own record lists a doubt.", "r²SCAN+rVV10": 1.98, "HSE06-D3(BJ)": 2.0, "rev-vdW-DF2": 1.73, "RPBE": 1.62}], "agreement": {"margin": 0.03, "all methods but RPBE": {"on_each_member's_sign": {"agree": 4, "disagree": 0}, "on_each_pair's_order": {"agree": 6, "disagree": 0}}, "all methods": {"on_each_member's_sign": {"agree": 4, "disagree": 0}, "on_each_pair's_order": {"agree": 6, "disagree": 0}}, "HSE06-D3(BJ) against r²SCAN+rVV10": {"on_each_member's_sign": {"agree": 4, "disagree": 0}, "on_each_pair's_order": {"agree": 6, "disagree": 0}, "mean_difference": 0.005, "mean_absolute_difference_as_percent_of_the_mean_size": 0.6, "mean_absolute_difference_in_changes_between_members_as_percent_of_their_mean_size": 3.4}, "rev-vdW-DF2 against r²SCAN+rVV10": {"on_each_member's_sign": {"agree": 4, "disagree": 0}, "on_each_pair's_order": {"agree": 6, "disagree": 0}, "mean_difference": -0.24, "mean_absolute_difference_as_percent_of_the_mean_size": 10.2, "mean_absolute_difference_in_changes_between_members_as_percent_of_their_mean_size": 2.4}, "RPBE against r²SCAN+rVV10": {"on_each_member's_sign": {"agree": 4, "disagree": 0}, "on_each_pair's_order": {"agree": 6, "disagree": 0}, "mean_difference": -0.478, "mean_absolute_difference_as_percent_of_the_mean_size": 20.3, "mean_absolute_difference_in_changes_between_members_as_percent_of_their_mean_size": 12.8}}}]}